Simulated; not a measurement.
{"material": "Si₀.₅₃₁₂₅Ge₀.₄₆₈₇₅/Si₀.₂₅Ge₀.₇₅ on Ge(110)", "family": "junctions of silicon, germanium and tin", "design": {"substrate": "Ge", "face": "110", "first": "Si0.53125Ge0.46875", "second": "Si0.25Ge0.75"}, "junction": "Si₀.₅₃₁₂₅Ge₀.₄₆₈₇₅/Si₀.₂₅Ge₀.₇₅ on Ge(110)", "substrate": "Ge", "face": "110", "method": "VASP. Each layer is strained to the substrate's lattice and relaxed in r²SCAN+rVV10. Its band edges are HSE06's, plus the shift that spin–orbit coupling gives the valence edge in r²SCAN. A superlattice of the two, relaxed in r²SCAN, lines them up. An alloy's conduction edge is the centre of its lowest unfolded valley. Its valence edge comes from the centre of its cell's three top levels, split again by the standard three-band formula, with its parents' calculated splitting under this strain and the cell's own strength of spin–orbit coupling.", "check_against_measurements": {"summary": "Against 19 measured junctions on (001), the barrier for holes missed by 0.10 eV on average, which passed narrowly. Most were measured by only one laboratory each, 17 have pure silicon as one side, and only three differ in tin, by up to 10%. The four barriers for electrons all join silicon to alloys with at most 35% germanium, so those in germanium-rich or tin alloys are unchecked, as are junctions of germanium with its tin alloys, the (110) face and the gaps.", "properties": {"barrier for holes": {"bar": "met", "least_change_taken_as_resolved": "0.2 eV"}, "barrier for electrons": {"bar": "missed, with only four measured junctions against the six needed, though those were 0.05 eV off on average", "least_change_taken_as_resolved": "0.2 eV"}}}, "limits": "The atoms are at rest and the interfaces abrupt. Each layer is taken as coherent and uniform, whether or not it could be grown so. This method's gaps are mostly too small, by up to about 0.3 eV in cubic III–V compounds, 0.5 in cubic II–VI ones and 0.9 in ZnO, so it can close a narrow gap that is really open. Against the centre of the top levels in cells of 256 atoms, in r²SCAN without spin–orbit coupling, an alloy's valence edge was mostly within 0.04 eV, but up to 0.12 too low in alloys of very unlike anions, whose highest, partly localised level lay up to 0.18 above it. The small cell also mixes the valleys, so the conduction edge can lie 0.3 eV above the cell's lowest level, and is then uncertain by about 0.1.", "definition": "A barrier is the step in energy that a carrier meets in passing from the first layer into the second, as the mean of the superlattice's two interfaces. For electrons it is the second layer's conduction edge less the first's, and for holes the first layer's valence edge less the second's.", "barriers_eV": {"HSE06": {"electrons": 0.126, "holes": -0.132}, "HSE06 with spin–orbit coupling": {"electrons": 0.126, "holes": -0.164}}, "alignment_as_calculated": "of type II, with electrons in the first layer and holes in the second, whose edges lie 0.72 eV apart, though its smaller barrier is near enough to zero for the method's error to change the type", "first_layer": {"material": "Si0.53125Ge0.46875", "cell": "one special quasirandom structure of 32 atoms", "unstrained_a_by_Vegards_law_A": 5.534, "mean_strain_in_plane_percent": 2.1, "strain_along_growth_axis_percent": -1.04, "mean_tensile_stress_in_plane_GPa": 4.3, "mean_bond_lengths_A": {"Ge–Ge": 2.465, "Si–Ge": 2.424, "Si–Si": 2.385}, "band_gap_eV": {"HSE06": 0.906, "HSE06 with spin–orbit coupling": 0.889}, "HSE06_valleys_above_conduction_edge_eV": {"Δ": [0.0, 0.0, 0.04], "X": [0.14, 0.14, 0.04], "L": [0.12, 0.17, 0.48, 0.46], "Γ": [1.09]}, "splitting_of_top_two_valence_bands_from_its_parents_under_this_strain_eV": 0.218, "small_cells_own_highest_level_above_the_valence_edge_eV": 0.005, "structure_before_relaxing": {"cell_A": [[7.99, 0.0, 0.0], [0.0, 11.3, 0.0], [0.0, 0.0, 7.729]], "symbols": ["Ge", "Si", "Si", "Ge", "Si", "Ge", "Si", "Si", "Ge", "Si", "Ge", "Si", "Si", "Ge", "Ge", "Ge", "Ge", "Si", "Si", "Si", "Si", "Ge", "Si", "Ge", "Si", "Si", "Ge", "Ge", "Si", "Ge", "Ge", "Si"], "positions_A": [[0.0, 0.0, 0.966], [0.0, 1.412, 2.899], [1.998, 2.825, 2.899], [1.998, 4.238, 0.966], [0.0, 0.0, 4.831], [0.0, 1.412, 6.763], [1.998, 2.825, 6.763], [1.998, 4.238, 4.831], [0.0, 5.65, 0.966], [0.0, 7.062, 2.899], [1.998, 8.475, 2.899], [1.998, 9.888, 0.966], [0.0, 5.65, 4.831], [0.0, 7.062, 6.763], [1.998, 8.475, 6.763], [1.998, 9.888, 4.831], [3.995, 0.0, 0.966], [3.995, 1.412, 2.899], [5.993, 2.825, 2.899], [5.993, 4.238, 0.966], [3.995, 0.0, 4.831], [3.995, 1.412, 6.763], [5.993, 2.825, 6.763], [5.993, 4.238, 4.831], [3.995, 5.65, 0.966], [3.995, 7.062, 2.899], [5.993, 8.475, 2.899], [5.993, 9.888, 0.966], [3.995, 5.65, 4.831], [3.995, 7.062, 6.763], [5.993, 8.475, 6.763], [5.993, 9.888, 4.831]]}, "structure_after_relaxing": {"cell_A": [[7.99, 0.0, 0.0], [0.0, 11.3, 0.0], [0.0, 0.0, 7.745]], "symbols": ["Ge", "Si", "Si", "Ge", "Si", "Ge", "Si", "Si", "Ge", "Si", "Ge", "Si", "Si", "Ge", "Ge", "Ge", "Ge", "Si", "Si", "Si", "Si", "Ge", "Si", "Ge", "Si", "Si", "Ge", "Ge", "Si", "Ge", "Ge", "Si"], "positions_A": [[0.032, 0.011, 0.998], [-0.001, 1.452, 2.929], [2.001, 2.793, 2.946], [2.025, 4.214, 0.984], [-0.03, 0.016, 4.809], [-0.001, 1.458, 6.749], [2.002, 2.849, 6.737], [1.998, 4.247, 4.824], [-0.031, 5.616, 1.0], [0.001, 7.044, 2.934], [2.002, 8.429, 2.887], [1.998, 9.894, 0.986], [0.03, 5.62, 4.811], [0.001, 7.048, 6.747], [2.002, 8.49, 6.793], [2.001, 9.951, 4.822], [3.964, 0.01, 0.998], [3.995, 1.447, 2.934], [5.988, 2.794, 2.89], [5.966, 4.213, 0.985], [4.025, 0.015, 4.809], [3.995, 1.451, 6.745], [5.987, 2.849, 6.793], [5.993, 4.25, 4.826], [4.024, 5.617, 0.999], [3.995, 7.022, 2.91], [5.989, 8.428, 2.947], [5.993, 9.896, 0.985], [3.966, 5.618, 4.811], [3.995, 7.025, 6.773], [5.989, 8.489, 6.733], [5.989, 9.945, 4.821]]}}, "second_layer": {"material": "Si0.25Ge0.75", "cell": "one special quasirandom structure of 32 atoms", "unstrained_a_by_Vegards_law_A": 5.596, "mean_strain_in_plane_percent": 0.96, "strain_along_growth_axis_percent": -0.56, "mean_tensile_stress_in_plane_GPa": 2.0, "mean_bond_lengths_A": {"Ge–Ge": 2.453, "Si–Ge": 2.417, "Si–Si": 2.376}, "band_gap_eV": {"HSE06": 0.9, "HSE06 with spin–orbit coupling": 0.85}, "HSE06_valleys_above_conduction_edge_eV": {"L": [0.0, 0.0, 0.15, 0.18], "Δ": [0.06, 0.06, 0.09], "X": [0.2, 0.18, 0.15], "Γ": [0.53]}, "splitting_of_top_two_valence_bands_from_its_parents_under_this_strain_eV": 0.086, "small_cells_own_highest_level_above_the_valence_edge_eV": 0.014, "structure_before_relaxing": {"cell_A": [[7.99, 0.0, 0.0], [0.0, 11.3, 0.0], [0.0, 0.0, 7.868]], "symbols": ["Ge", "Ge", "Ge", "Ge", "Ge", "Ge", "Ge", "Si", "Si", "Ge", "Ge", "Ge", "Ge", "Ge", "Ge", "Ge", "Ge", "Ge", "Ge", "Ge", "Ge", "Ge", "Si", "Ge", "Si", "Si", "Ge", "Ge", "Si", "Ge", "Si", "Si"], "positions_A": [[0.0, 0.0, 0.984], [0.0, 1.412, 2.951], [1.998, 2.825, 2.951], [1.998, 4.238, 0.984], [0.0, 0.0, 4.918], [0.0, 1.412, 6.885], [1.998, 2.825, 6.885], [1.998, 4.238, 4.918], [0.0, 5.65, 0.984], [0.0, 7.062, 2.951], [1.998, 8.475, 2.951], [1.998, 9.888, 0.984], [0.0, 5.65, 4.918], [0.0, 7.062, 6.885], [1.998, 8.475, 6.885], [1.998, 9.888, 4.918], [3.995, 0.0, 0.984], [3.995, 1.412, 2.951], [5.993, 2.825, 2.951], [5.993, 4.238, 0.984], [3.995, 0.0, 4.918], [3.995, 1.412, 6.885], [5.993, 2.825, 6.885], [5.993, 4.238, 4.918], [3.995, 5.65, 0.984], [3.995, 7.062, 2.951], [5.993, 8.475, 2.951], [5.993, 9.888, 0.984], [3.995, 5.65, 4.918], [3.995, 7.062, 6.885], [5.993, 8.475, 6.885], [5.993, 9.888, 4.918]]}, "structure_after_relaxing": {"cell_A": [[7.99, 0.0, 0.0], [0.0, 11.3, 0.0], [0.0, 0.0, 7.869]], "symbols": ["Ge", "Ge", "Ge", "Ge", "Ge", "Ge", "Ge", "Si", "Si", "Ge", "Ge", "Ge", "Ge", "Ge", "Ge", "Ge", "Ge", "Ge", "Ge", "Ge", "Ge", "Ge", "Si", "Ge", "Si", "Si", "Ge", "Ge", "Si", "Ge", "Si", "Si"], "positions_A": [[-0.005, -0.004, 0.98], [-0.004, 1.424, 2.96], [2.003, 2.855, 2.977], [2.001, 4.302, 0.983], [-0.035, -0.034, 4.923], [-0.027, 1.453, 6.877], [2.007, 2.861, 6.86], [2.028, 4.275, 4.92], [-0.013, 5.653, 0.975], [-0.005, 7.039, 2.932], [2.028, 8.428, 2.947], [2.006, 9.887, 0.983], [0.02, 5.621, 4.926], [-0.028, 7.068, 6.903], [2.001, 8.451, 6.889], [2.002, 9.88, 4.919], [4.0, 0.001, 0.976], [4.0, 1.417, 2.956], [5.989, 2.838, 2.947], [5.988, 4.272, 0.96], [4.031, -0.028, 4.928], [4.024, 1.448, 6.882], [5.985, 2.846, 6.889], [5.962, 4.249, 4.94], [4.007, 5.673, 1.0], [4.0, 7.017, 2.957], [5.961, 8.443, 2.979], [5.984, 9.858, 0.962], [3.977, 5.645, 4.901], [4.022, 7.046, 6.878], [5.987, 8.467, 6.86], [5.988, 9.851, 4.94]]}}, "superlattice_before_relaxing": {"cell_A": [[7.99, 0.0, 0.0], [0.0, 11.3, 0.0], [0.0, 0.0, 31.228]], "symbols": ["Ge", "Si", "Si", "Ge", "Si", "Ge", "Si", "Si", "Ge", "Si", "Ge", "Si", "Si", "Ge", "Ge", "Ge", "Ge", "Si", "Si", "Si", "Si", "Ge", "Si", "Ge", "Si", "Si", "Ge", "Ge", "Si", "Ge", "Ge", "Si", "Ge", "Si", "Si", "Ge", "Si", "Ge", "Si", "Si", "Ge", "Si", "Ge", "Si", "Si", "Ge", "Ge", "Ge", "Ge", "Si", "Si", "Si", "Si", "Ge", "Si", "Ge", "Si", "Si", "Ge", "Ge", "Si", "Ge", "Ge", "Si", "Ge", "Ge", "Ge", "Ge", "Ge", "Ge", "Ge", "Si", "Si", "Ge", "Ge", "Ge", "Ge", "Ge", "Ge", "Ge", "Ge", "Ge", "Ge", "Ge", "Ge", "Ge", "Si", "Ge", "Si", "Si", "Ge", "Ge", "Si", "Ge", "Si", "Si", "Ge", "Ge", "Ge", "Ge", "Ge", "Ge", "Ge", "Si", "Si", "Ge", "Ge", "Ge", "Ge", "Ge", "Ge", "Ge", "Ge", "Ge", "Ge", "Ge", "Ge", "Ge", "Si", "Ge", "Si", "Si", "Ge", "Ge", "Si", "Ge", "Si", "Si"], "positions_A": [[0.032, 0.011, 0.998], [7.989, 1.452, 2.929], [2.001, 2.793, 2.946], [2.025, 4.214, 0.984], [7.96, 0.016, 4.809], [7.989, 1.458, 6.749], [2.002, 2.849, 6.737], [1.998, 4.247, 4.824], [7.959, 5.616, 1.0], [0.001, 7.044, 2.934], [2.002, 8.429, 2.887], [1.998, 9.894, 0.986], [0.03, 5.62, 4.811], [0.001, 7.048, 6.747], [2.002, 8.49, 6.793], [2.001, 9.951, 4.822], [3.964, 0.01, 0.998], [3.995, 1.447, 2.934], [5.988, 2.794, 2.89], [5.966, 4.213, 0.985], [4.025, 0.015, 4.809], [3.995, 1.451, 6.745], [5.987, 2.849, 6.793], [5.993, 4.25, 4.826], [4.024, 5.617, 0.999], [3.995, 7.022, 2.91], [5.989, 8.428, 2.947], [5.993, 9.896, 0.985], [3.966, 5.618, 4.811], [3.995, 7.025, 6.773], [5.989, 8.489, 6.733], [5.989, 9.945, 4.821], [0.032, 0.011, 8.742], [7.989, 1.452, 10.674], [2.001, 2.793, 10.69], [2.025, 4.214, 8.729], [7.96, 0.016, 12.554], [7.989, 1.458, 14.494], [2.002, 2.849, 14.482], [1.998, 4.247, 12.569], [7.959, 5.616, 8.745], [0.001, 7.044, 10.679], [2.002, 8.429, 10.632], [1.998, 9.894, 8.731], [0.03, 5.62, 12.556], [0.001, 7.048, 14.492], [2.002, 8.49, 14.538], [2.001, 9.951, 12.566], [3.964, 0.01, 8.743], [3.995, 1.447, 10.679], [5.988, 2.794, 10.635], [5.966, 4.213, 8.73], [4.025, 0.015, 12.554], [3.995, 1.451, 14.49], [5.987, 2.849, 14.538], [5.993, 4.25, 12.57], [4.024, 5.617, 8.744], [3.995, 7.022, 10.655], [5.989, 8.428, 10.692], [5.993, 9.896, 8.729], [3.966, 5.618, 12.556], [3.995, 7.025, 14.517], [5.989, 8.489, 14.478], [5.989, 9.945, 12.565], [7.985, 11.296, 16.469], [7.986, 1.424, 18.45], [2.003, 2.855, 18.467], [2.001, 4.302, 16.472], [7.955, 11.266, 20.413], [7.963, 1.453, 22.367], [2.007, 2.861, 22.349], [2.028, 4.275, 20.409], [7.978, 5.653, 16.465], [7.985, 7.039, 18.422], [2.028, 8.428, 18.437], [2.006, 9.887, 16.473], [0.02, 5.621, 20.415], [7.962, 7.068, 22.393], [2.001, 8.451, 22.379], [2.002, 9.88, 20.408], [4.0, 0.001, 16.465], [4.0, 1.417, 18.445], [5.989, 2.838, 18.436], [5.988, 4.272, 16.45], [4.031, 11.272, 20.418], [4.024, 1.448, 22.372], [5.985, 2.846, 22.378], [5.962, 4.249, 20.43], [4.007, 5.673, 16.489], [4.0, 7.017, 18.447], [5.961, 8.443, 18.468], [5.984, 9.858, 16.451], [3.977, 5.645, 20.39], [4.022, 7.046, 22.367], [5.987, 8.467, 22.35], [5.988, 9.851, 20.43], [7.985, 11.296, 24.339], [7.986, 1.424, 26.319], [2.003, 2.855, 26.336], [2.001, 4.302, 24.341], [7.955, 11.266, 28.282], [7.963, 1.453, 30.236], [2.007, 2.861, 30.219], [2.028, 4.275, 28.278], [7.978, 5.653, 24.334], [7.985, 7.039, 26.291], [2.028, 8.428, 26.306], [2.006, 9.887, 24.342], [0.02, 5.621, 28.285], [7.962, 7.068, 30.262], [2.001, 8.451, 30.248], [2.002, 9.88, 28.278], [4.0, 0.001, 24.334], [4.0, 1.417, 26.314], [5.989, 2.838, 26.306], [5.988, 4.272, 24.319], [4.031, 11.272, 28.287], [4.024, 1.448, 30.241], [5.985, 2.846, 30.248], [5.962, 4.249, 28.299], [4.007, 5.673, 24.359], [4.0, 7.017, 26.316], [5.961, 8.443, 26.337], [5.984, 9.858, 24.321], [3.977, 5.645, 28.26], [4.022, 7.046, 30.237], [5.987, 8.467, 30.219], [5.988, 9.851, 28.299]]}, "superlattice_after_relaxing": {"cell_A": [[7.99, 0.0, 0.0], [0.0, 11.3, 0.0], [0.0, 0.0, 31.228]], "symbols": ["Ge", "Si", "Si", "Ge", "Si", "Ge", "Si", "Si", "Ge", "Si", "Ge", "Si", "Si", "Ge", "Ge", "Ge", "Ge", "Si", "Si", "Si", "Si", "Ge", "Si", "Ge", "Si", "Si", "Ge", "Ge", "Si", "Ge", "Ge", "Si", "Ge", "Si", "Si", "Ge", "Si", "Ge", "Si", "Si", "Ge", "Si", "Ge", "Si", "Si", "Ge", "Ge", "Ge", "Ge", "Si", "Si", "Si", "Si", "Ge", "Si", "Ge", "Si", "Si", "Ge", "Ge", "Si", "Ge", "Ge", "Si", "Ge", "Ge", "Ge", "Ge", "Ge", "Ge", "Ge", "Si", "Si", "Ge", "Ge", "Ge", "Ge", "Ge", "Ge", "Ge", "Ge", "Ge", "Ge", "Ge", "Ge", "Ge", "Si", "Ge", "Si", "Si", "Ge", "Ge", "Si", "Ge", "Si", "Si", "Ge", "Ge", "Ge", "Ge", "Ge", "Ge", "Ge", "Si", "Si", "Ge", "Ge", "Ge", "Ge", "Ge", "Ge", "Ge", "Ge", "Ge", "Ge", "Ge", "Ge", "Ge", "Si", "Ge", "Si", "Si", "Ge", "Ge", "Si", "Ge", "Si", "Si"], "positions_A": [[0.024, -0.0, 0.999], [7.987, 1.45, 2.927], [2.001, 2.792, 2.944], [2.025, 4.244, 1.009], [7.961, 0.02, 4.808], [7.989, 1.461, 6.747], [2.002, 2.849, 6.738], [1.998, 4.242, 4.825], [7.949, 5.622, 1.009], [-0.001, 7.045, 2.942], [2.0, 8.429, 2.883], [1.999, 9.896, 0.981], [0.031, 5.616, 4.812], [0.001, 7.046, 6.745], [2.002, 8.489, 6.786], [2.002, 9.952, 4.817], [3.971, -0.005, 1.012], [3.997, 1.446, 2.936], [5.988, 2.791, 2.89], [5.965, 4.21, 0.992], [4.024, 0.018, 4.81], [3.995, 1.454, 6.744], [5.987, 2.85, 6.788], [5.992, 4.249, 4.821], [4.035, 5.622, 0.996], [3.998, 7.025, 2.906], [5.991, 8.429, 2.937], [5.991, 9.867, 0.944], [3.965, 5.615, 4.804], [3.995, 7.024, 6.766], [5.989, 8.49, 6.723], [5.989, 9.951, 4.81], [0.032, 0.011, 8.738], [7.989, 1.455, 10.665], [2.002, 2.793, 10.685], [2.025, 4.215, 8.727], [7.961, 0.022, 12.545], [7.988, 1.463, 14.485], [1.998, 2.86, 14.481], [1.997, 4.245, 12.561], [7.958, 5.616, 8.744], [0.001, 7.045, 10.678], [2.002, 8.429, 10.623], [1.998, 9.893, 8.722], [0.028, 5.614, 12.548], [0.0, 7.032, 14.493], [1.996, 8.469, 14.499], [1.999, 9.956, 12.553], [3.962, 0.01, 8.739], [3.995, 1.446, 10.671], [5.987, 2.791, 10.616], [5.965, 4.214, 8.72], [4.024, 0.019, 12.549], [3.996, 1.47, 14.474], [5.992, 2.848, 14.501], [5.993, 4.248, 12.544], [4.025, 5.618, 8.74], [3.995, 7.021, 10.654], [5.989, 8.43, 10.695], [5.992, 9.895, 8.725], [3.967, 5.612, 12.553], [3.994, 7.035, 14.504], [5.993, 8.484, 14.485], [5.991, 9.95, 12.573], [7.994, 11.309, 16.471], [7.988, 1.43, 18.454], [2.004, 2.859, 18.468], [2.002, 4.27, 16.445], [7.952, 11.264, 20.414], [7.962, 1.452, 22.369], [2.007, 2.861, 22.347], [2.029, 4.279, 20.408], [7.988, 5.644, 16.454], [7.987, 7.035, 18.412], [2.03, 8.426, 18.442], [2.005, 9.885, 16.479], [0.02, 5.624, 20.413], [7.961, 7.068, 22.394], [2.001, 8.451, 22.387], [2.001, 9.878, 20.414], [3.992, 0.019, 16.452], [3.999, 1.421, 18.444], [5.988, 2.843, 18.436], [5.988, 4.275, 16.442], [4.033, 11.269, 20.416], [4.025, 1.447, 22.372], [5.985, 2.846, 22.384], [5.961, 4.25, 20.434], [3.997, 5.666, 16.493], [3.997, 7.01, 18.451], [5.959, 8.441, 18.48], [5.985, 9.886, 16.491], [3.978, 5.647, 20.396], [4.023, 7.046, 22.373], [5.987, 8.467, 22.358], [5.988, 9.845, 20.44], [7.985, 11.298, 24.345], [7.986, 1.424, 26.329], [2.003, 2.858, 26.343], [2.001, 4.3, 24.342], [7.953, 11.261, 28.292], [7.963, 1.45, 30.246], [2.011, 2.851, 30.215], [2.031, 4.278, 28.285], [7.978, 5.651, 24.334], [7.985, 7.035, 26.292], [2.029, 8.426, 26.316], [2.006, 9.887, 24.352], [0.023, 5.626, 28.292], [7.963, 7.082, 30.26], [2.008, 8.471, 30.289], [2.005, 9.874, 28.293], [4.001, 0.004, 24.34], [4.001, 1.42, 26.323], [5.99, 2.842, 26.324], [5.988, 4.271, 24.329], [4.034, 11.268, 28.292], [4.024, 1.432, 30.256], [5.981, 2.849, 30.285], [5.96, 4.251, 28.326], [4.006, 5.671, 24.363], [4.0, 7.014, 26.317], [5.961, 8.439, 26.335], [5.984, 9.858, 24.324], [3.976, 5.65, 28.263], [4.024, 7.034, 30.25], [5.983, 8.471, 30.211], [5.986, 9.845, 28.292]]}, "run_times": ["r²SCAN+rVV10 relaxation of a strained layer in VASP, 2 runs (32 atoms): 1,137 to 1,540 s each on 16 vCPUs (AMD EPYC, Intel Xeon).", "r²SCAN and HSE06 levels of a strained layer in VASP, 2 runs (32 atoms): 1,705 to 2,216 s each on 16 vCPUs (AMD EPYC, Intel Xeon).", "r²SCAN levels of a strained layer, without and with spin–orbit coupling, in VASP, 2 runs (32 atoms): 454 to 787 s each on 16 vCPUs (AMD EPYC).", "r²SCAN relaxation of the superlattice in VASP (128 atoms): 1,341 s on 60 vCPUs (AMD EPYC)."]}